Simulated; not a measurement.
{"formula": "CdBeS2", "space_group": "I-42d", "property": "point defect", "of": {"defect": "Al on Be's site"}, "method": {"name": "DD-RSH-CAM supercell at one k-point, with the atoms held where r²SCAN left them after a search in PBEsol, and corrected for its size", "program": "VASP 6.6.1, with our DFT code for the band gap and the permittivities, and pydefect 0.10.1 for the correction", "known_error": "Seventeen donors' levels were 0.19 eV from measured ones on average, but the six deeper than 0.1 eV were 0.4 off and the worst 1.7."}, "notes": ["Charges from +1 to −1 were calculated, in a supercell of 48 atoms whose images lie 10.0 Å apart. There, at one mean-value k-point, away from Γ, VASP relaxed eight defect structures with PBEsol, and then, with r²SCAN, the best at each charge that the defect held. A relaxation stops, often at its first step in the second functional, once it is predicted to gain under 4 meV more in the first or 8 meV in the second, and that gain is counted. One that runs out of steps may have up to 50 meV left. The size correction (after Kumagai and Oba) uses a static permittivity of 8.9 to 9.0 by axis.", "VASP then ran DD-RSH-CAM on four of the defect's structures and on the perfect cell, with the atoms held. Those are the states that were stable in r²SCAN or might become so, and the hybrid hasn't tested any other charge. The valence-band top is the perfect cell's highest level, moved by r²SCAN's step from its k-point to the true top, and the gap of 4.1 eV is DD-RSH-CAM's by our DFT code. DD-RSH-CAM's share of exact exchange falls from 100% at short range to 19% at long range, which is the inverse of the crystal's electronic permittivity, and is half way between at 0.4 Å.", "Only the nearest neighbours are listed, so longer bonds may be left out.", "The remaining notes are on the crystal's structure and ground state.", "The gap in r²SCAN is typically 20 to 30% too narrow, by our tests."], "caution": "Some of these results are doubtful; see the notes after them.", "structure": {"cell": {"a": 5.47, "c": 10.183}, "sites": [["Cd", "4a", 0, 0, 0], ["Be", "4b", 0, 0, 0.5], ["S", "8d", 0.3137, 0.25, 0.125]], "relaxed_in": "r²SCAN", "starting_structure": "a calculated one from the Alexandria database"}, "values": {"host_band_gap_eV": 4.06, "stable_charges": [1, -1], "further_charges_may_be_stable": true, "transition_levels": [{"charges": "+1/-1", "above_valence_band_eV": 3.94, "below_conduction_band_eV": 0.13}]}, "ground_state": {"method": "r²SCAN", "program": "our DFT code", "energy_above_hull_meV_per_atom": 36, "magnetic_order": "none"}, "notes_on_the_results": {"notes": ["As the Fermi level rises through the gap, the defect's charge goes from +1 to −1. (+1/−1) lies 3.94 eV above the valence-band top and 0.13 eV below the conduction-band bottom. It takes more than one electron at once, but there the charge 0 lies 0.08 eV higher by a hydrogen-like estimate, so near that a negative U isn't shown.", "Counting from the valence-band top, the study from r²SCAN's energies, in HSE06's gap of 3.5 eV, has (+1/0) shallow, about 0.05 eV from the conduction-band bottom by a hydrogen-like model.", "At a charge of +1, it has 4 S at 2.23 Å, where Be had 4 S at 2.13 Å. At a charge of −1, it has 4 S at 2.29 to 2.54 Å, where Be had 4 S at 2.13 Å, and lies 0.6 Å off the site.", "A charge of 0 came out stable in r²SCAN, and here its energy is only an estimate, so the level that skips it may be false."]}, "run_times": {"this_property": ["Our DFT code, r²SCAN DFPT permittivity and Born charges with their ground state (8 atoms, 5×5×5 k-mesh, further k-points of its own for the field's response): 11 s on 16 vCPUs (AMD EPYC).", "Our DFT code, RPA@r²SCAN dielectric matrix at one q-point with its ground state (8 atoms, 4 k-points, 636 empty bands, 150 eV screening cutoff): 13 s on 16 vCPUs (Intel Xeon).", "Our DFT code, DD-RSH-CAM single point (8 atoms, 75 k-points): 33 s on 16 vCPUs (Intel Xeon).", "Our DFT code, r²SCAN single point (8 atoms, 75 k-points): 7 s on 4 vCPUs (Intel Xeon).", "Our DFT code, HSE06 single point (8 atoms, 75 k-points): 28 s on 16 vCPUs (Intel Xeon).", "Our DFT code, r²SCAN single point with band energies (8 atoms, 147 k-points, bands at 4 k-points): 8 s on 4 vCPUs (Intel Xeon).", "Our DFT code, r²SCAN DFPT Γ-point phonons, permittivity and Born charges with their ground state (8 atoms, 5×5×5 k-mesh, further k-points of its own for the field's response): 19 s on 16 vCPUs (AMD EPYC).", "pydefect, finite-size charge corrections, 13 runs: 2 to 4 s each on 4 vCPUs (Intel Xeon), summing to 37 s.", "Its runs, timed or not, include those on the perfect crystal, and the semilocal search for the defect's structures."]}}